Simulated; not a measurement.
{"formula": "Li2Se", "space_group": "Fm-3m", "property": "phonon spectrum", "method": {"name": "harmonic phonons by finite displacements in r²SCAN", "program": "Our DFT code for the forces and phonopy 4.13 for the interpolation, with our own scripts for the force constants and sums", "known_error": "In our tests of r²SCAN on insulators without moments, the highest optical frequency at Γ, without any longitudinal shift, was typically 1.3% from the measured one (91 crystals) and the entropy at 298 K 1.2% (62), with nine in ten within about 6 and 4%, but one soft polar mode was 30% too low."}, "notes": ["The force constants are from frozen waves at 11 distinct wavevectors, on a superlattice that is at least 20 Å across.", "The LO–TO splitting is from Born charges and ε∞ found by perturbation theory in our DFT code with r²SCAN.", "The optical frequencies at Γ are without the shift of the longitudinal modes.", "The sums over the modes are given whether or not the crystal survives to each temperature, and leave out anharmonicity and thermal expansion.", "An instability between the calculated wavevectors could be missed, as could a weak one to a uniform strain.", "The Debye temperature is that of a Debye spectrum with the same mean frequency, and can lie far from the usual one, which rests on the sound waves.", "The dispersion's lines are in the reciprocal axes of the conventional cell, and run from Γ up to the wave that doubles the primitive cell. A point with * is interpolated, which is least sure for the lowest branches, and can make a real mode imaginary. At ζ = 0 the longitudinal modes have their shift for that direction.", "The remaining notes are on the crystal's structure and ground state.", "The gap in r²SCAN is typically 20 to 30% too narrow, by our tests."], "caution": "The crystal's structure or ground state is in some doubt; see the notes after the results.", "structure": {"cell": {"a": 5.985}, "sites": [["Li", "8c", 0.25, 0.25, 0.25], ["Se", "4a", 0, 0, 0]], "relaxed_in": "r²SCAN", "starting_structure": "a measured one from the Crystallography Open Database"}, "values": {"has_imaginary_modes": false, "highest_frequency_cm-1": 467, "optical_frequencies_at_gamma_cm-1": [283, 283, 283, 350, 350, 350], "highest_longitudinal_frequency_at_gamma_cm-1": 389, "frequencies_at_zone_boundary_cm-1": {"L": [87, 87, 156, 311, 311, 311, 315, 315, 395], "X": [119, 119, 153, 240, 247, 247, 352, 352, 467]}, "dispersion_cm-1": {"(ζ, 0, 0)": {"ζ = 0": [0, 0, 0, 283, 283, 350, 350, 350, 389], "ζ = 1/4*": [43, 43, 66, 277, 277, 335, 353, 353, 397], "ζ = 1/2": [81, 81, 116, 267, 267, 301, 350, 350, 425], "ζ = 3/4*": [109, 109, 145, 255, 255, 260, 350, 350, 454], "ζ = 1": [119, 119, 153, 240, 247, 247, 352, 352, 467]}, "(ζ, ζ, 0)": {"ζ = 0": [0, 0, 0, 283, 283, 350, 350, 350, 389], "ζ = 1/4": [56, 61, 91, 275, 297, 334, 338, 340, 399], "ζ = 1/2": [94, 111, 138, 257, 298, 306, 325, 343, 408], "ζ = 3/4": [113, 137, 142, 243, 262, 268, 345, 351, 436], "ζ = 1": [119, 119, 153, 240, 247, 247, 352, 352, 467]}, "(ζ, ζ, ζ)": {"ζ = 0": [0, 0, 0, 283, 283, 350, 350, 350, 389], "ζ = 1/8*": [36, 36, 60, 285, 285, 343, 347, 347, 389], "ζ = 1/4*": [65, 65, 111, 292, 292, 325, 337, 337, 393], "ζ = 3/8*": [82, 82, 145, 303, 303, 313, 324, 324, 396], "ζ = 1/2": [87, 87, 156, 311, 311, 311, 315, 315, 395]}}, "density_of_states": {"bin_width_cm-1": 25, "percent_of_modes": [0, 1, 2, 8, 11, 10, 1, 0, 0, 3, 13, 11, 9, 13, 6, 1, 7, 3, 1]}, "mean_frequency_cm-1": 252, "mean_frequency_by_element_cm-1": {"Li": 317, "Se": 124}, "debye_temperature_of_the_mean_frequency_K": 484, "widest_gap_cm-1": 82, "branch_groups": [{"branches": 3, "range_cm-1": [0, 156], "kinetic_energy_percent": {"Se": 94}}, {"branches": 5, "range_cm-1": [238, 377], "kinetic_energy_percent": {"Li": 97}}, {"branches": 1, "range_cm-1": [389, 467], "kinetic_energy_percent": {"Li": 97}}], "zero_point_energy_meV_per_atom": 47.0, "vibrational_free_energy_meV_per_atom": {"50 K": 47, "100 K": 45, "200 K": 32, "298 K": 11, "600 K": -95, "1000 K": -293}, "vibrational_entropy_J_per_K_mol_atoms": {"50 K": 1.8, "100 K": 6.6, "200 K": 16.8, "298 K": 24.9, "600 K": 41.1, "1000 K": 53.5}, "isochoric_heat_capacity_J_per_K_mol_atoms": {"50 K": 4.0, "100 K": 10.5, "200 K": 18.7, "298 K": 21.7, "600 K": 24.1, "1000 K": 24.6}, "isochoric_specific_heat_at_298_K_J_per_g_K": 0.701, "mean_on_site_force_constant_N_per_m": {"Li": 43, "Se": 85}, "rms_displacement_along_one_axis_at_298_K_Å": {"Li": 0.13, "Se": 0.097}, "rms_displacement_along_one_axis_at_0_K_Å": {"Li": 0.091, "Se": 0.044}}, "measured": ["Measured: heat capacity 71.47 J/(mol K) (298.15 K).", "Measured: standard entropy 71.2 J/(mol K) (298 K)."], "ground_state": {"method": "r²SCAN", "program": "our DFT code", "energy_above_hull_meV_per_atom": 0, "magnetic_order": "none"}, "repeats": [{"of": "harmonic phonons", "report": ["VASP repeated the harmonic phonons with r²SCAN, on our DFT code's structure, at all its wavevectors. The Born charges and ε∞ are our DFT code's.", "Stability of the harmonic phonons in r²SCAN: no mode is imaginary at the wavevectors that were calculated, and the interpolation finds none between them, though it can miss a weak instability to a uniform strain.", "At Γ the optical modes are at 283 (×3) and 345 (×3) cm⁻¹. That is without the field of a longitudinal wave, with which the highest is 389 cm⁻¹. The whole spectrum's top is 465 cm⁻¹.", "On the zone's boundary, where a wave doubles the cell, the lowest mode at each point is 91 cm⁻¹ at L and 118 cm⁻¹ at X. The softest has 94% of its kinetic energy on Se, and moves the atoms mostly across the wavevector. Se moves furthest.", "Branches, with each element's share of their kinetic energy: 3 from 0 to 156 cm⁻¹ (94% Se); 5 from 230 to 380 cm⁻¹ (97% Li); 1 from 389 to 465 cm⁻¹ (97% Li). The widest gap between them spans 74 cm⁻¹. The lowest gap runs from 156 to 230 cm⁻¹, and the frequency of its upper edge is 1.47 times that of its lower edge.", "The mean frequency is 252 cm⁻¹. By element it is 317 for Li and 124 for Se. At 298 K the root-mean-square displacement along one axis is 0.130 Å for Li and 0.097 Å for Se.", "The zero-point energy is 47.0 meV per atom, and the vibrational free energy, with it, is 11 meV per atom at 298 K, −95 at 600 K and −293 at 1000 K. At 298 K the entropy is 24.9 and the heat capacity at constant volume 21.7 J/(K·mol of atoms), which is 87% of 3R. These leave out anharmonicity and thermal expansion.", "For this check both codes moved the atoms by about 0.025 Å, and not the first run's 0.003, so our test by energy that the electrons kept their state is looser. VASP's energy at rest isn't tested, since the codes' energies can't be compared.", "VASP repeated the forces on our DFT code's structure."], "run_times": {"this_calculation": ["Our DFT code, r²SCAN single point, 9 runs: from 8 s (3 atoms, 256 k-points) to 21 s (12 atoms, 64 k-points) on 4 vCPUs (Intel Xeon), summing to 2.1 min.", "Our DFT code, r²SCAN single point, 13 runs (24 atoms, 32 k-points): 5 to 19 s each on 16 vCPUs, summing to 1.7 min.", "phonopy, phonon spectrum and thermal properties from given force constants (3 atoms): 2 s on 4 vCPUs (Intel Xeon)."]}}], "notes_on_the_results": {"notes": ["The zone's boundary is listed only where a wave doubles the cell. The softest mode there has 93% of its kinetic energy on Se, and moves the atoms mostly across the wavevector. Se moves furthest.", "The remaining notes are on the crystal's structure and ground state.", "Learned potentials relaxed some other structures of this formula and put them higher, and DFT didn't calculate them, so one may still be lower."]}, "run_times": {"this_property": ["Our DFT code, r²SCAN single point, 10 runs: from 4 s (3 atoms, 256 k-points) to 16 s (12 atoms, 64 k-points) on 4 vCPUs (AMD EPYC), summing to 96 s.", "Our DFT code, r²SCAN single point, 13 runs (24 atoms, 32 k-points): 6 to 10 s each on 16 vCPUs (AMD EPYC), summing to 1.9 min.", "Our DFT code, r²SCAN DFPT permittivity and Born charges with their ground state (3 atoms, 6×6×6 k-mesh, further k-points of its own for the field's response): 7 s on 4 vCPUs (AMD EPYC).", "phonopy, phonon spectrum and thermal properties from given force constants (3 atoms): 3 s on 4 vCPUs (AMD EPYC).", "phonopy, phonon density of states from given force constants (3 atoms): 4 s on 4 vCPUs (AMD EPYC).", "phonopy, phonon dispersion from given force constants (3 atoms): 2 s on 4 vCPUs (AMD EPYC).", "Together these used 38 vCPU-minutes."]}}